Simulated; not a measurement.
{"formula": "Cs2Te", "space_group": "Pnma", "property": "Seebeck coefficient against doping and temperature", "of": {"carriers": "holes"}, "method": {"name": "Boltzmann equation at a constant relaxation time, on r²SCAN's bands with spin–orbit coupling and without rVV10", "program": "The DFT code and BoltzTraP2 26.3.1", "known_error": "In our only tests with gaps over 1 eV in r²SCAN, on three oxides and TiCoSb, whose gaps reach 2.2 eV, it fell short of all 14 measured coefficients, typically by a third. Our checks add no k-points between the lines that a note describes, so a value can occasionally be off by several times what they show, above all where many bands cross near an edge, as in a supercell."}, "notes": ["Each mass is that of one parabolic band with as many holes and the same conductivity or Seebeck coefficient.", "The values without an axis are for grains of all orientations side by side.", "While one sign of carrier conducts, the coefficient depends on how the relaxation time changes with energy, and not on its length. The second set of values has scattering in proportion to the density of states, which in doped crystals missed measurements by more, nearly always falling short, and sometimes had the wrong sign.", "The highest power factor is sought among the dopings of 10¹⁷ to 10²¹ per cm³ that give the coefficient the carriers' own sign, and leave the Fermi level within 0.5 eV of the gap.", "Doping only moves the Fermi level in the static crystal's bands, which is crude at 10²¹ per cm³. Phonon drag and polarons are left out, and whether the crystal can be so doped or so heated isn't calculated.", "The remaining notes are on the crystal's structure and ground state.", "The gap in r²SCAN+rVV10 is typically 20 to 30% too narrow, by our tests.", "With spin–orbit coupling a gap in r²SCAN+rVV10 is usually too narrow, so it needn't be nearer the real one than the gap without."], "structure": {"cell": {"a": 8.351, "b": 6.056, "c": 11.527}, "sites": [["Cs", "4c", 0.0289, 0.25, 0.2012], ["Cs", "4c", 0.1921, 0.25, 0.5755], ["Te", "4c", 0.233, 0.25, 0.8969]], "relaxed_in": "r²SCAN+rVV10", "starting_structure": "a calculated one from the Materials Project"}, "values": {"net_doping_per_cm3": [1e+18, 1e+19, 1e+20, 1e+21], "seebeck_coefficient_microvolt_per_K": {"300 K": [596, 400, 218, 79], "600 K": [713, 515, 319, 137], "900 K": [770, 571, 374, 183]}, "seebeck_coefficient_with_scattering_by_density_of_states_microvolt_per_K": {"300 K": [495, 298, 113, -15], "600 K": [622, 424, 228, 51], "900 K": [691, 493, 296, 108]}, "seebeck_coefficient_by_axis_microvolt_per_K": {"a": {"300 K": [596, 400, 220, 85], "600 K": [709, 511, 315, 128], "900 K": [756, 558, 360, 165]}, "b": {"300 K": [581, 384, 198, 65], "600 K": [727, 529, 335, 175], "900 K": [813, 615, 419, 238]}, "c": {"300 K": [608, 412, 228, 70], "600 K": [715, 516, 320, 135], "900 K": [770, 572, 374, 183]}}, "conductivity_over_relaxation_time_1e18_per_ohm_m_s": {"300 K": [0.012, 0.12, 1.1, 5.9], "600 K": [0.0053, 0.053, 0.51, 3.7], "900 K": [0.0033, 0.033, 0.32, 2.7]}, "conductivity_over_relaxation_time_by_axis_1e18_per_ohm_m_s": {"a": {"300 K": [0.023, 0.23, 2.0, 11], "600 K": [0.01, 0.1, 0.96, 7.0], "900 K": [0.0059, 0.059, 0.58, 4.7]}, "b": {"300 K": [0.0064, 0.063, 0.54, 2.3], "600 K": [0.0026, 0.026, 0.25, 1.8], "900 K": [0.0018, 0.018, 0.18, 1.6]}, "c": {"300 K": [0.0073, 0.072, 0.66, 3.8], "600 K": [0.0033, 0.033, 0.32, 2.3], "900 K": [0.002, 0.02, 0.2, 1.7]}}, "fermi_level_below_the_valence_band_top_eV": {"300 K": [-0.11, -0.05, 0.01, 0.1], "600 K": [-0.32, -0.2, -0.08, 0.06], "900 K": [-0.55, -0.37, -0.19, 0.0]}, "conductivity_mass_in_electron_masses": {"300 K": [2.3, 2.3, 2.6, 4.8], "600 K": [5.3, 5.3, 5.5, 7.6], "900 K": [8.6, 8.6, 8.8, 11]}, "seebeck_mass_in_electron_masses": {"300 K": [2.2, 2.2, 2.4, 2.7], "600 K": [2.7, 2.7, 2.8, 2.7], "900 K": [2.8, 2.8, 2.8, 2.8]}, "highest_power_factor_over_relaxation_time_1e10_W_per_m_K2_s": {"300 K": 5.7, "600 K": 7.8, "900 K": 9.0}, "doping_at_that_power_factor_per_cm3": {"300 K": 3e+20, "600 K": 5e+20, "900 K": 9e+20}, "seebeck_coefficient_at_that_power_factor_microvolt_per_K": {"300 K": 157, "600 K": 189, "900 K": 189}, "gap_of_these_bands_eV": 2.3}, "ground_state": {"method": "r²SCAN+rVV10", "program": "dft", "energy_above_hull_meV_per_atom": 0, "magnetic_order": "none"}, "notes_on_the_results": {"notes": ["The bands have a gap of 2.30 eV, against a gap of 2.43 eV without spin–orbit coupling.", "Within 0.3 eV of their top, the valence bands have maxima at Γ (one valley), at the zone-boundary point k = (0, 0.5, 0) (one valley, 0.05 eV lower), at the zone-boundary point k = (0, 0, 0.5) (one valley, 0.09 eV lower), at a point near k = (0, 0.28, 0) (2 valleys, 0.11 eV lower) and further off at other points. Here k is in the reciprocal axes of the conventional cell. Valleys with a barrier of under 15 meV between them count as one. Where two bands cross, the interpolation can make the crossing look like a valley.", "The sums count the calculated bands' states within 1.2 eV of the band edges, with BoltzTraP2's limit on the Fermi function's argument (fd._FD_XMAX) set to 60. For the second set, our script finds the mean squared velocity at each energy in bins of 0.005 meV, on up to eight randomly shifted k-meshes.", "BoltzTraP2 interpolated the bands from 184 k-points that symmetry leaves distinct, and misses further points near the edges by about 2 meV. The crystal's lattice planes lie up to 11.5 Å apart, so each k-point near a band edge was put on a line of 12 across the zone, at right angles to those planes. As a check, the sums were repeated with lines of half as many, and with a Fourier series that is smoother from one line to the next, each time with other random shifts. That changes the given tables of Seebeck coefficients and conductivities by 4% or less, with a coefficient's size taken as at least 86 μV/K and at most 500."]}, "run_times": {"this_property": ["r²SCAN single point, 2 runs (12 atoms): 14 s (16 k-points) and 22 s (72 k-points) on 4 vCPUs (AMD EPYC).", "r²SCAN single point with band energies (12 atoms, 16 k-points, bands at 42 k-points): 13 s on 16 vCPUs (AMD EPYC).", "r²SCAN single point with band energies (12 atoms, 16 k-points, bands at 4 k-points): 13 s on 4 vCPUs (AMD EPYC).", "r²SCAN+SOC single point with band energies, 3 runs (12 atoms, 16 k-points): from 30 s (bands at 20 k-points) to 56 s (bands at 43 k-points) on 16 vCPUs (Intel Xeon), summing to 2.3 min.", "r²SCAN+SOC single point with band energies (12 atoms, 16 k-points, bands at 124 k-points): 1.9 min on 16 vCPUs (Intel Xeon).", "BoltzTraP2, band interpolation and Boltzmann transport, 3 runs (12 atoms, 18 bands): from 12 s (184 irreducible k-points) to 15 s (135 irreducible k-points) on 4 vCPUs (Intel Xeon), summing to 40 s.", "BoltzTraP2, band interpolation and search for valleys (12 atoms, 18 bands, 66 irreducible k-points): 2 s on 4 vCPUs (AMD EPYC).", "Together these used 76 vCPU-minutes."]}}